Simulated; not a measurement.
{"conductor": "RuAl (CsCl type)", "boundary": "Σ5 (310)[001] symmetric tilt boundary", "disorientation_deg": 36.9, "guest": "Cu in place of Al", "series": ["The resistance that guests add to the Σ5 (310)[001] symmetric tilt boundary of RuAl (CsCl type)", "The resistance that Cu adds to conductors' grain boundaries"], "method": "Landauer transmission at zero bias between two semi-infinite perfect crystals, from plane-wave PAW DFT in our DFT code, in r²SCAN, PBEsol and LAK (the meta-GGA of Lebeda, Aschebrock and Kümmel), all on one structure. The junction's potential comes from a slab of 102 atoms, with about 15 Å or more of each crystal, k-points that span 38 Å or more, a Gaussian smearing of 0.1 eV and no search for lower electronic states. Each crystal's potential comes from a bulk run of its own. The plane waves fade out smoothly around 450 eV in r²SCAN, 360 eV in PBEsol and 570 eV in LAK. The conductance per area, G, is averaged over the electrons' energies at 300 K, with the atoms at rest, and is summed over 540 inequivalent k-points in r²SCAN, which the program refined. With G₁ and G₂ the perfect crystals' ballistic conductances, the specific resistance is 1/G − (1/G₁ + 1/G₂)/2, a formula that takes the arriving electrons' directions to be randomised. 1 fΩ m² is 10⁻¹⁵ Ω m². Those sizes and methods are of the cell with 3.55 guests per nm². The clean boundary has the same cutoffs, in its own repeat.", "structure_found_by": "The clean boundary is flat, ordered and at 0 K. 759 trials on interatomic potentials, ranked by the learned potential PET-MAD, proposed its forms, at the crystal's own composition. r²SCAN relaxed the best in a periodic bicrystal, whose boundaries are about 13 Å apart, and this is the lowest that ended soundly, or the simplest that ties with it. It was then set between two perfect crystals at r²SCAN's lattice, which were held at the offset of that bicrystal's grains, and r²SCAN relaxed the 18 Å between them again, in a slab with about 7 Å or more of each. At 1.18 guests per nm², a learned potential proposed the guest's sites, r²SCAN relaxed 6 of them, and the lowest sound one was taken. Each denser cell starts from that site in a smaller repeat, with no new search, so it needn't be the lowest form at its coverage, and whether it would form wasn't calculated. Every cell was relaxed as a bicrystal with guests at one of its two boundaries, whose grains could part and slide, and then between perfect crystals as the clean one was. The guests are an ordered array, and not a random one. The dilute guest had no moment over 0.1 μB, so no cell has spin.", "tests": "On 15 ordered grain boundaries in 11 conductors, 25 Å of each crystal in the slab changed the resistance by at most 0.5%. Relaxing a region about 10 Å thicker around each of those boundaries changed its resistance by at most 2%. As a second code, SIESTA with TBtrans repeated 200 of our smaller ordered boundaries in PBEsol, on the same structures and by the same formula. Of those, 95 had a guest, and 183 were drawn at random. It gave no result on 2 more. Our DFT code's whole resistance differed from SIESTA's by a median 1.3%, and by at most 20%. In seven null tests, in which the guest was the host's own atom in a shaken supercell, the resistance came within 1.5% of the clean boundary's, and our margin for a real change is twice that. Without the refined run, what the guests add in the main method moved by a median 0.2% of the clean boundary's resistance, and by at most 3%, in 51 cells of 19 cases. A null test at copper's coherent twin was then 3.6% off, so without that run the margin is 7% at a boundary that reflects under a tenth.", "lab_check": "We found no usable measurement of what a known amount of an impurity adds to a boundary's resistance. On elemental metals' clean boundaries this method missed its lab check, as in earlier studies, since real polycrystals resisted up to several times as much.", "the_dilute_site": {"about": "In r²SCAN, PBEsol and RPBE, on r²SCAN's structures, scaled to each method's lattice, at a fixed length and at 0 K. A negative energy favours the boundary over the guest's lowest such site in the bulk. In 20 tests, twice the area moved such an energy by about 0.04 eV on average (3 to 6% of the mean size), and by 0.2 eV at most. The lab check above isn't of these energies.", "sort": "in place of Al", "distance_from_the_boundary's_plane_A": 0.35, "segregation_energy_eV": {"r²SCAN": -0.83, "PBEsol": -0.82, "RPBE": -0.87}}, "by_coverage": [{"guests_per_nm2": 1.18, "guests'_spacing_along_their_rows_and_between_those_A": [8.9, 9.5], "doubts": ["Some of these results are doubtful; see the notes after them."], "results": {"r²SCAN": {"specific_resistance_fOhm_m2": 2.48, "conductance_per_fOhm_m2": 0.3079, "perfect_crystal's_ballistic_conductance_per_fOhm_m2": 1.31, "percent_of_channels_reflected": 76.4, "program's_estimate_of_the_k_sum's_error_in_the_conductance_percent": 0.6}, "PBEsol": {"specific_resistance_fOhm_m2": 2.29, "conductance_per_fOhm_m2": 0.3277, "perfect_crystal's_ballistic_conductance_per_fOhm_m2": 1.31, "percent_of_channels_reflected": 75.0, "program's_estimate_of_the_k_sum's_error_in_the_conductance_percent": 0.8}, "LAK": {"specific_resistance_fOhm_m2": 2.72, "conductance_per_fOhm_m2": 0.2869, "perfect_crystal's_ballistic_conductance_per_fOhm_m2": 1.3, "percent_of_channels_reflected": 77.9, "program's_estimate_of_the_k_sum's_error_in_the_conductance_percent": 0.7}}, "clean_boundary's_specific_resistance_fOhm_m2": {"r²SCAN": 2.39, "PBEsol": 2.24, "LAK": 2.57}, "added_resistance_fOhm_m2": {"r²SCAN": 0.09, "PBEsol": 0.04, "LAK": 0.15}, "added_as_percent_of_the_clean": {"r²SCAN": 4, "PBEsol": 2, "LAK": 6}, "agreement": "The change is within our margin of 3% in some of the methods.", "in_r²SCAN": {"guest's_neighbours_within_1.25_times_its_shortest_bonds_A": {"Al": [2.39, 2.57, 2.72, 2.94, 2.94, 3.07], "Ru": [2.59, 2.59, 2.71, 2.71]}, "widening_over_the_clean_boundary_A": -0.02, "grains'_slide_from_the_start_A": 0.05, "largest_change_in_a_distance_under_3.5_A_from_the_start_A": 0.03, "guest's_Bader_charge_e": -0.25}, "notes_on_the_results": {"doubts": ["In r²SCAN and PBEsol and LAK this cell or the clean one lacks the second, refined self-consistent run, so their difference is less sure.", "In the transmission's longer slab r²SCAN leaves a force of 0.12 eV/Å on a relaxed atom."]}}, {"guests_per_nm2": 3.55, "guests'_spacing_along_their_rows_and_between_those_A": [3.0, 9.4], "doubts": ["Some of these results are doubtful; see the notes after them."], "results": {"r²SCAN": {"specific_resistance_fOhm_m2": 2.64, "conductance_per_fOhm_m2": 0.2935, "perfect_crystal's_ballistic_conductance_per_fOhm_m2": 1.31, "percent_of_channels_reflected": 77.5, "program's_estimate_of_the_k_sum's_error_in_the_conductance_percent": 0.8}, "PBEsol": {"specific_resistance_fOhm_m2": 2.42, "conductance_per_fOhm_m2": 0.3145, "perfect_crystal's_ballistic_conductance_per_fOhm_m2": 1.31, "percent_of_channels_reflected": 76.0, "program's_estimate_of_the_k_sum's_error_in_the_conductance_percent": 0.8}, "LAK": {"specific_resistance_fOhm_m2": 2.9, "conductance_per_fOhm_m2": 0.2722, "perfect_crystal's_ballistic_conductance_per_fOhm_m2": 1.3, "percent_of_channels_reflected": 79.1, "program's_estimate_of_the_k_sum's_error_in_the_conductance_percent": 0.8}}, "clean_boundary's_specific_resistance_fOhm_m2": {"r²SCAN": 2.39, "PBEsol": 2.24, "LAK": 2.57}, "added_resistance_fOhm_m2": {"r²SCAN": 0.25, "PBEsol": 0.17, "LAK": 0.33}, "added_as_percent_of_the_clean": {"r²SCAN": 10, "PBEsol": 8, "LAK": 13}, "agreement": "All 3 methods with a value have it raise the resistance, by 8% to 13%.", "in_r²SCAN": {"guest's_neighbours_within_1.25_times_its_shortest_bonds_A": {"Al": [2.37, 2.49, 2.67], "Ru": [2.57, 2.57, 2.7, 2.7], "Cu": [2.98, 2.98]}, "widening_over_the_clean_boundary_A": -0.08, "grains'_slide_from_the_start_A": 0.19, "largest_change_in_a_distance_under_3.5_A_from_the_start_A": 0.19, "guest's_Bader_charge_e": -0.28}, "notes_on_the_results": {"doubts": ["In r²SCAN and PBEsol and LAK this cell or the clean one lacks the second, refined self-consistent run, so their difference is less sure.", "In the transmission's longer slab r²SCAN leaves a force of 0.11 eV/Å on a relaxed atom."]}}], "the_boundary": {"about": "In r²SCAN, for the clean boundary in the periodic bicrystal. A bond joins unlike atoms within 3.23 Å. An atom is disturbed if its neighbours lie, as a root mean square, over a tenth of the shortest bond from their places in either grain.", "lattice_constants_A": [2.983, 2.983, 2.983], "energy_J_m2": 1.424, "excess_volume_A3_per_A2": 0.25, "repeat's_area_A2": 28.1, "the_boundary's_plane_is": "no mirror or glide plane", "disturbed_atoms_per_nm2": 42.6, "net_bonds_missing_per_nm2": 21.3, "shortest_distances_A": {"bicrystal": {"Al–Al": 2.65, "Al–Ru": 2.41, "Ru–Ru": 2.57}, "bulk": {"Al–Al": 2.98, "Al–Ru": 2.58, "Ru–Ru": 2.98}}}, "structure_at_3.55_guests_per_nm2": {"guest's_place_among_the_atoms_between_counted_from_0": 19, "repeat_in_the_plane_A": [[2.983, 0.0, 0.0], [0.0, 9.4332, 0.0]], "lower_crystal": {"fills_the_heights_below_A": 3.131, "vectors_A": [[2.983, 0.0, 0.0], [0.0, 9.4332, 0.0], [0.0, -2.83, 0.9433]], "atoms_A": [["Ru", -1.492, 6.7, 4.546], ["Al", 0.0, 5.757, 6.432]]}, "atoms_between_A": [["Al", 0.0, 4.808, 3.608], ["Ru", 1.491, 0.098, 3.595], ["Al", 0.0, 1.976, 4.555], ["Ru", 1.491, 6.707, 4.528], ["Al", 0.0, 8.589, 5.487], ["Ru", 1.492, 3.86, 5.504], ["Al", 0.0, 5.794, 6.381], ["Ru", 1.492, 1.03, 6.453], ["Ru", 1.492, 7.66, 7.376], ["Al", 0.0, 2.866, 7.41], ["Ru", 1.492, 4.812, 8.221], ["Al", 0.0, 0.108, 8.351], ["Al", 0.0, 6.62, 9.215], ["Ru", 1.492, 1.979, 9.404], ["Al", 0.0, 3.981, 9.984], ["Ru", 1.492, 8.405, 10.196], ["Al", 0.0, 0.747, 11.069], ["Ru", 1.492, 5.722, 11.229], ["Ru", 0.001, 2.995, 12.168], ["Cu", 0.0, 7.754, 12.185], ["Ru", 1.492, 1.003, 13.151], ["Al", 0.001, 5.506, 13.261], ["Ru", 1.493, 3.707, 14.136], ["Al", 0.001, 8.655, 14.381], ["Ru", 1.493, 6.668, 14.938], ["Al", 0.001, 1.899, 15.135], ["Al", 0.001, 4.825, 16.045], ["Ru", 1.493, 0.085, 16.126], ["Ru", 1.493, 2.93, 16.971], ["Al", 0.001, 7.586, 16.95], ["Ru", 1.493, 5.756, 17.913], ["Al", 0.001, 1.067, 17.977], ["Al", 0.001, 3.871, 18.864], ["Ru", 1.493, 8.575, 18.86], ["Al", 0.001, 6.692, 19.812], ["Ru", 1.493, 1.991, 19.834], ["Al", 0.002, 0.092, 20.752], ["Ru", 1.493, 4.811, 20.762]], "upper_crystal": {"fills_the_heights_above_A": 21.231, "vectors_A": [[-2.983, 0.0, 0.0], [0.0, -9.4332, 0.0], [0.0, 2.83, 0.9433]], "atoms_A": [["Ru", 1.493, 2.928, 16.986], ["Al", 0.002, 3.871, 18.873]]}}, "run_times": ["r²SCAN relaxation between two leads, in our DFT code (66 atoms): 15 s on one H200.", "r²SCAN relaxation of a bicrystal and its third vector, in our DFT code (156 atoms): 70 s on 32 vCPUs (AMD EPYC).", "r²SCAN relaxation of a bicrystal and its third vector, in our DFT code (156 atoms): 15 s on one H200.", "r²SCAN relaxation between two leads, in our DFT code, 2 runs (66 to 198 atoms): 36 to 243 s each on 32 vCPUs (AMD EPYC, Intel Xeon).", "r²SCAN transmission in our DFT code, 2 runs (102 to 306 atoms): 42 to 280 s each on one H100.", "PBEsol transmission in our DFT code (306 atoms): 232 s on one H100.", "LAK transmission in our DFT code (306 atoms): 312 s on one H100.", "PBEsol transmission in our DFT code, 2 runs (102 atoms): 696 to 735 s each on 32 vCPUs (Intel Xeon).", "LAK transmission in our DFT code, 2 runs (102 atoms): 1,128 to 1,259 s each on 32 vCPUs (Intel Xeon).", "r²SCAN relaxation of a bicrystal and its third vector, in our DFT code, 2 runs (52 atoms): 48 to 68 s each on 16 vCPUs (AMD EPYC).", "r²SCAN transmission in our DFT code (102 atoms): 1,495 s on 32 vCPUs (Intel Xeon)."]}